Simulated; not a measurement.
{"formula": "La6CoRhIr2", "space_group": "R3", "property": "Mössbauer parameters", "of": {"nucleus": "193Ir"}, "method": {"name": "r²SCAN", "program": "dft", "known_error": "These runs use's own PAW data, which differ from the ground state's."}, "notes": ["Spin–orbit coupling is left out, which can move the gradients at and beside Ir. In our tests it moved some heavy elements' by next to nothing, and Bi's in Bi₂Se₃ by over half.", "The remaining notes are on the crystal's structure and ground state.", "r²SCAN puts the magnetic metals Cr, Fe and Co too low in energy beside many of their compounds, so one that has been made can seem unstable, most of all where that element is among its competing phases."], "structure": {"cell": {"a": 7.172, "c": 19.555}, "sites": [["La", "9b", 0.0001, 0.671, 0], ["La", "9b", 0.0006, 0.3251, 0.8351], ["Co", "3a", 0, 0, 0.9251], ["Rh", "3a", 0, 0, 0.4203], ["Ir", "3a", 0, 0, 0.084], ["Ir", "3a", 0, 0, 0.5806]], "relaxed_in": "r²SCAN", "starting_structure": "a calculated one from the Alexandria database"}, "values": {"sites": {"Ir1": {"isomer_shift_mm_per_s": 3.43, "quadrupole_splitting_mm_per_s": -2.42, "Vzz_1e21_V_per_m2": -15.7, "asymmetry": 0, "Vzz_axis": "along c (towards a neighbouring Co)"}, "Ir2": {"isomer_shift_mm_per_s": 3.41, "quadrupole_splitting_mm_per_s": -2.31, "Vzz_1e21_V_per_m2": -15.0, "asymmetry": 0, "Vzz_axis": "along c (towards a neighbouring Rh)"}}, "mean_isomer_shift_mm_per_s": 3.42}, "ground_state": {"method": "r²SCAN", "program": "dft", "energy_above_hull_meV_per_atom": 87, "magnetic_order": "none"}, "notes_on_the_results": {"notes": ["The parameters are for atoms at rest. Velocities are for the γ ray of 73 keV. The splitting has the sign of eQVzz, for the ground level's tabulated quadrupole moment Q of +751 mb (Stone, IAEA, INDC(NDS)-0833, 2021). A site's number counts its element's sites in the structure's order.", "By Löwdin's projections in the DFT code, Ir1's d orbitals hold 8.13 electrons, and dxy + dx²−y² − (dxz + dyz)/2 − dz² is +0.05, with z along the axis of Vzz; Ir2's d orbitals hold 8.13 electrons, and dxy + dx²−y² − (dxz + dyz)/2 − dz² is +0.03, with z along the axis of Vzz. These counts move charge from anions to cations, so they compare only between sites with like neighbours, and to about 0.03 electron. A positive imbalance makes Vzz more positive, but uneven p orbitals, which aren't counted, often outweigh it.", "The isomer shift is against Ir metal, from the density at the nucleus by a straight line that is fitted to the measured shifts of 7 sites. So few sites make the known error itself unsure, and five of them are complex ions, which we calculated in salts of our own choice."]}, "run_times": {"this_property": ["r²SCAN single point with electric field gradients (10 atoms, 12×12×12 k-mesh): 2.7 min on 16 vCPUs (Intel Xeon).", "r²SCAN single point with electric field gradients on a coarser k-mesh as a check (10 atoms, 9×9×9 k-mesh): 3.1 min on 4 vCPUs (Intel Xeon).", "r²SCAN single point (10 atoms, 7×7×7 k-mesh): 27 s on 16 vCPUs (AMD EPYC).", "Together these used 62 vCPU-minutes."]}}